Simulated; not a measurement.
{"formula": "AgAuTeSe3", "space_group": "P2_1/m", "property": "point defect", "of": {"defect": "As on Se's site", "site": ["Se", "2e", 0.3977, 0.25, 0.35]}, "method": {"name": "HSE06 supercell at one k-point, with the atoms held where r²SCAN+rVV10 left them after a search in PBEsol, and corrected for its size", "program": "VASP 6.6.1, with our DFT code for the band gap and the permittivities, our DFT code for the step to the valence-band top, and pydefect 0.10.1 for the correction", "known_error": "Only two deep acceptors' levels were checked, which were 0.06 and 0.13 eV deeper than measured; those tests had no host whose gap r²SCAN closes. Any check of this hybrid's levels against measurement, here or in the notes, used r²SCAN's step from the supercell's highest filled level to the valence-band top. None was repeated with the hybrid's own step, which is used here. That step is calculated in our DFT code, and is taken to be the same in VASP. At its one k-point the perfect supercell has relaxed to a structure that differs by 0.07 Å (root mean square) from the crystal's own cell. The band edges are that cell's, and the supercell's may differ, so the levels' places in the gap are less sure."}, "notes": ["Only the nearest neighbours are listed, so longer bonds may be left out.", "The remaining notes are on the crystal's structure and ground state.", "r²SCAN+rVV10 puts Cu's and Ag's filled d levels too high, so such a compound's gap is typically 0.6 to 1.1 eV too narrow, and can close."], "caution": "Some of these results are doubtful; see the notes after them.", "values": {"host_band_gap_eV": 0.22, "stable_charges": [0, -1], "transition_levels": [{"charges": "0/-1", "above_valence_band_eV": null, "below_conduction_band_eV": null}]}, "structure": {"cell": {"a": 4.437, "b": 7.856, "c": 8.646, "beta": 96.69}, "sites": [["Ag", "2e", 0.4893, 0.25, 0.6482], ["Au", "2a", 0, 0, 0], ["Te", "2e", 0.3828, 0.25, 0.9502], ["Se", "2e", 0.3977, 0.25, 0.35], ["Se", "4f", 0.0628, 0.0102, 0.2923]], "relaxed_in": "r²SCAN+rVV10", "starting_structure": "a calculated one, made by putting other elements into a structure from the Materials Project or the Crystallography Open Database and relaxing it with the learned potential PET-OMat"}, "ground_state": {"method": "r²SCAN+rVV10", "program": "our DFT code", "energy_above_hull_meV_per_atom": 36, "magnetic_order": "none"}, "notes_on_the_results": {"notes": ["Charges from +1 to −3 were calculated, in a supercell of 48 atoms whose images lie 11.6 Å apart. There, at one mean-value k-point, away from Γ, VASP relaxed 16 defect structures with PBEsol, and then, with r²SCAN+rVV10, the best at each charge that the defect held. A relaxation stops, often at its first step in the second functional, once it is predicted to gain under 4 meV more in the first or 8 meV in the second, and that gain is counted. One that runs out of steps may have up to 50 meV left. The size correction (after Kumagai and Oba) uses a static permittivity of 11 to 28 by axis, from our DFT code's perturbation theory with r²SCAN. That functional gives this crystal next to no gap, so the permittivity is a rough one, from a coarse k-mesh that avoids the points of high symmetry, and with the response to a field in HSE06. Of two sites it is on the one that is lowest at a charge of −1, by 0.08 eV in PBEsol. Its other charges were started only there, and on another site its levels may differ.", "VASP then ran HSE06 on two of the defect's structures and on the perfect cell, with the atoms held. Those are the states that were stable in r²SCAN or might become so, and the hybrid hasn't tested any other charge. The valence-band top is the perfect cell's highest level, moved by HSE06's own step from its k-point to the true top, and the gap of 0.2 eV is HSE06's by our DFT code. Spin–orbit coupling is left out, and may narrow that gap by up to a few tenths of an eV. The step from the perfect cell's highest filled level to the valence-band top is 0.58 eV, by two HSE06 runs in our DFT code on r²SCAN+rVV10's structures: the perfect supercell at its one k-point, and the crystal's own cell on a k-mesh. Having only one k-point shifts that level, usually downwards through the exact exchange, and counting the step from it cancels that error.", "A carrier that is widely spread in r²SCAN isn't shown to be localised in the hybrid. In so small a cell its exchange with itself and the size correction then make its level too deep, so that isn't settled. In our tests such acceptors came out 0.15 to 0.35 eV deeper than measured.", "As the Fermi level rises through the gap, the defect's charge goes from 0 to −1. (0/−1) isn't settled, and came out 0.13 eV above the valence-band top and 0.09 eV below the conduction-band bottom. No positive state was found to be stable in the gap.", "Counting from the valence-band top, the study from r²SCAN+rVV10's energies, in the same gap, has (0/−1) shallow, about 0.017 eV from the valence-band top by a hydrogen-like model.", "At a charge of −1, it has 2 Se at 2.43 Å and 1 Ag at 2.56 Å, where Se had 2 Se at 2.42 Å and 1 Ag at 2.56 Å. At a charge of 0, with one unpaired electron and 36% of the atoms' spin on one As, it has 2 Se at 2.42 Å and 1 Ag at 2.57 Å, where Se had 2 Se at 2.42 Å and 1 Ag at 2.56 Å."]}, "run_times": {"this_property": ["Our DFT code, r²SCAN single point, 2 runs (12 atoms): 9 s (45 k-points) and 44 s (300 k-points) on 4 vCPUs (Intel Xeon 6975P-C).", "Our DFT code, r²SCAN single point with band energies, 3 runs (12 atoms): from 22 s (160 k-points, bands at 10 k-points) to 40 s (160 k-points, bands at 248 k-points) on 4 vCPUs, summing to 85 s.", "Our DFT code, HSE06 single point with band energies (12 atoms, 54 k-points, bands at 7 k-points): 5.2 min on 16 vCPUs (Intel Xeon Platinum 8488C).", "Our DFT code, HSE06 single point (12 atoms, 54 k-points): 3.8 min on 16 vCPUs (AMD EPYC).", "Our DFT code, r²SCAN DFPT permittivity and Born charges with their ground state, stopped by an error (12 atoms, 45 k-points): 6.9 min on 16 vCPUs (Intel Xeon).", "Our DFT code, HSE06 DFPT permittivity and Born charges with their ground state (12 atoms, 45 k-points): 31 min on 32 vCPUs (AMD EPYC).", "Our DFT code, r²SCAN DFPT Γ-point phonons with their ground state (12 atoms, 45 k-points): 69 min on 4 vCPUs (Intel Xeon 6975P-C).", "pydefect, finite-size charge corrections, 16 runs: 2 to 4 s each on 4 vCPUs, summing to 36 s.", "Our DFT code, HSE06 single point of the perfect supercell for the step to the valence-band top (48 atoms, 1 k-point): 36 s on 16 vCPUs (Intel Xeon).", "Our DFT code, HSE06 single point with band edges for the step to the valence-band top (12 atoms, 72 k-points): 46 s on 16 vCPUs (Intel Xeon).", "Its runs, timed or not, include those on the perfect crystal, and the semilocal search for the defect's structures."]}}